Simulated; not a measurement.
{"formula": "Ra5IrBr5", "space_group": "C2/m", "property": "relaxed structure and formation energy", "method": {"name": "r²SCAN+rVV10", "program": "dft", "known_error": "On compounds with a large volume per atom in our tests, it missed measured formation enthalpies by 0.06 eV per atom and volumes by 1.7% on average."}, "notes": ["The hull is built from a list of measured and predicted phases of these elements, in the same method. Most of those were relaxed by a learned potential and then loosely by DFT, which in a few left the potential's cell as it was.", "In our tests the cohesive energies of 22 transition metals missed by 0.4 eV per atom on average, and a compound carries its elements' errors in proportion.", "A label such as Ra1 counts that element's sites, in the structure's order.", "The formation energy is relative to bcc Ra, fcc Ir and solid Br₂.", "Our list of phases has no other structure of this formula, so none was compared.", "Nearly all the compounds of Ra from which the hull is built are copies of like elements' compounds, so a missing competing phase is likelier than usual.", "Radium has no stable isotope, so this crystal is radioactive.", "Without a U, r²SCAN+rVV10 can turn an insulating oxide or halide with moments into a metal.", "r²SCAN+rVV10 can give a metal moments that are too large, or that the real one lacks, and can choose the wrong order."], "caution": "Some of these results are doubtful; see the notes after them.", "structure": {"cell": {"a": 15.815, "b": 6.689, "c": 9.583, "beta": 107.28}, "sites": [["Ra", "2a", 0, 0, 0], ["Ra", "4i", 0.3504, 0, 0.6909], ["Ra", "4i", 0.3643, 0, 0.156], ["Ir", "2b", 0, 0.5, 0], ["Br", "2d", 0, 0.5, 0.5], ["Br", "4i", 0.1826, 0, 0.8521], ["Br", "4i", 0.1973, 0, 0.3305]], "relaxed_in": "r²SCAN+rVV10", "before_relaxation": {"source": "a guess, made by putting other elements into a known structure and scaling its cell", "space_group": "C2/m", "cell": {"a": 15.726, "b": 6.737, "c": 9.523, "beta": 109.2}, "sites": [["Ra", "2a", 0, 0, 0], ["Ra", "4i", 0.3591, 0, 0.7088], ["Ra", "4i", 0.3651, 0, 0.1432], ["Ir", "2b", 0, 0.5, 0], ["Br", "2d", 0, 0.5, 0.5], ["Br", "4i", 0.1747, 0, 0.8339], ["Br", "4i", 0.1957, 0, 0.33]]}}, "values": {"formation_energy_eV_per_atom": -1.647, "energy_above_hull_meV_per_atom": 100, "cohesive_energy_eV_per_atom": 3.77, "band_gap_eV": 0.0, "states_at_fermi_level_per_eV_per_atom": 0.22, "unenhanced_sommerfeld_coefficient_mJ_per_K2_per_mol_of_atoms": 0.52, "density_g_per_cm3": 5.91, "volume_Å3_per_atom": 44.0, "magnetic_order": "antiferromagnetic", "kind_of_order_is_decided_in_this_method": true, "net_moment_μB_per_formula_unit": 0.0, "dimensions_of_bonding": 3, "is_polar": false, "nearest_neighbours_Å": {"Ra–Ir": 2.96, "Ra–Br": 3.36}, "neighbours": {"Ra1": "2 Ir at 3.34 Å and 4 Br (2 at 3.58 and 2 at 3.73 Å)", "Ra2 and Ra3": "1 Ir at 2.96 to 3.19 Å and 5 Br at 3.36 to 3.58 Å", "Ir": "6 Ra (2 at 2.96, 2 at 3.19 and 2 at 3.34 Å) [octahedron, uneven bonds]", "Br1": "4 Ra (2 at 3.36 and 2 at 3.39 Å)", "Br2": "5 Ra at 3.42 to 3.58 Å", "Br3": "5 Ra at 3.42 to 3.73 Å"}, "lowest_mixture_of_other_formulas": [{"formula": "RaBr2", "space_group": "Pnma", "share_of_atoms": 0.682, "formation_energy_eV_per_atom": -2.511, "structure_is_by_analogy": true}, {"formula": "Ra6Ir", "space_group": "Pnma", "share_of_atoms": 0.191, "formation_energy_eV_per_atom": -0.092, "structure_is_by_analogy": true}, {"formula": "RaIr", "space_group": "R-3m", "share_of_atoms": 0.127, "formation_energy_eV_per_atom": -0.134, "structure_is_by_analogy": true}], "energy_above_that_mixture_meV_per_atom": 100}, "notes_on_the_results": {"notes": ["DFT reaches this structure both by itself and after a learned potential has taken the relaxation's first steps. No distortion of lower symmetry was looked for, except any that an order of spins or orbitals brings, so the crystal may be unstable against one.", "The states at the Fermi level are averaged over about 0.1 eV. Its bands overlap so little that this average may be what gives it most of them, so they and the Sommerfeld coefficient are only rough.", "Through its 4 Br, Ra1 shares edges with 2 Ra, and corners with 12 Ra (Ra–Br–Ra 79 to 177°). Through its 5 Br, Ra2 shares edges with 5 Ra, and corners with 9 Ra (Ra–Br–Ra 79 to 180°). Through its 5 Br, Ra3 shares edges with 6 Ra, and corners with 7 Ra (Ra–Br–Ra 79 to 180°). That count leaves out Ir.", "In its magnetic order, a distortion strains the crystal by up to 0.6% and shifts atoms by up to 0.04 Å, which is averaged out in the structure that is given.", "It has no gap, as the valence and conduction bands overlap, by at least 0.07 eV.", "Its bands and formation energy have no values with spin–orbit coupling, since the further runs for that didn't find the crystal's magnetic state again. In r²SCAN+rVV10 their gaps are none with it and 0.13 eV without it, on their own k-mesh.", "The calculation leaves out spin–orbit coupling, which would change its few states at the Fermi level."]}, "run_times": {"relaxation_and_ground_state": ["The learned potential PET-MAD, first guess at the structure, which DFT may not use (11 atoms): 9 s on 4 vCPUs (Intel Xeon).", "r²SCAN+rVV10 single point, 3 runs (11 atoms): from 39 s (36 k-points, light settings) to 3.1 min (30 k-points, spin-polarised) on 4 vCPUs (Intel Xeon), summing to 6.1 min.", "r²SCAN+rVV10 single point, 13 runs (spin-polarised): from 24 s (11 atoms, 36 k-points, light settings) to 16 min (22 atoms, 108 k-points) on 16 vCPUs, summing to 29 min.", "r²SCAN+rVV10 single point, 2 runs (22 atoms, spin-polarised): 5.8 min (60 k-points) and 12 min (108 k-points) on 32 vCPUs (Intel Xeon).", "r²SCAN+rVV10 relaxation, 9 runs (spin-polarised): from 6.0 min (22 atoms, 60 k-points, 2 steps) to 46 min (22 atoms, 108 k-points, 5 steps) on 16 vCPUs, summing to 2.7 h.", "r²SCAN+rVV10 relaxation, 3 runs (22 atoms, spin-polarised): from 11 min (60 k-points, 2 steps) to 28 min (18 k-points, 12 steps) on 32 vCPUs (Intel Xeon), summing to 60 min.", "r²SCAN+rVV10 relaxation, with its SCF unconverged (11 atoms, 36 k-points, spin-polarised, 3 steps): 7.8 min on 16 vCPUs (Intel Xeon).", "r²SCAN+rVV10 single point with band energies, with its SCF unconverged, 2 runs (22 atoms, 108 k-points, spin-polarised): 31 min (bands at 37 k-points) and 42 min (bands at 154 k-points) on 16 vCPUs (Intel Xeon).", "r²SCAN+rVV10 single point with band energies, 3 runs (22 atoms, 108 k-points, spin-polarised): from 25 min (bands at 37 k-points) to 48 min (bands at 154 k-points) on 32 vCPUs (Intel Xeon), summing to 1.9 h.", "r²SCAN+rVV10 single point with band energies (22 atoms, 108 k-points, bands at 15 k-points, spin-polarised): 7.1 min on 16 vCPUs (Intel Xeon).", "r²SCAN+rVV10 single point with density of states (22 atoms, 18 k-points, 144-point k-mesh for the density of states, spin-polarised): 3.9 min on 16 vCPUs (AMD EPYC).", "r²SCAN+rVV10+SOC single point with density of states (22 atoms, 18 k-points, 144-point k-mesh for the density of states): 52 min on 16 vCPUs (Intel Xeon).", "r²SCAN+rVV10+SOC single point with band energies (22 atoms, 18 k-points, bands at 12 k-points): 18 min on 16 vCPUs (Intel Xeon).", "Together these used 197 vCPU-hours."]}}